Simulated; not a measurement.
{"formula": "Rb2NaOBr", "space_group": "P4/mmm", "property": "orbital make-up of the electronic states", "method": {"name": "r²SCAN+rVV10, with Löwdin's projections of the states", "program": "our DFT code", "known_error": "In our tests on 61 crystals, our DFT code and VASP agreed within 0.05 eV on a centre and 1 point on a share nine times in ten, but another choice of orbitals often changes a share by 10 to 60% of itself, and typically moves a centre by 0.1 eV, or by 0.3 for an early metal's d and 0.7 for a metal's p."}, "notes": ["Our DFT code projects the states on free atoms' orbitals, made orthogonal by Löwdin's method, and our own script averages over energy, so counts and shares are approximate.", "A shell's centre is the mean energy of the middle 80% of its filled states, over all its element's atoms, and its marks are the means around their 10% and 90% points. Its count includes its share of the bonds, so a formally empty shell has one too.", "What a shell has below the lowest energy that is counted, as in the 2s bands of N, O and F, is left out, so its count can be short.", "Energies are from the valence-band top, and states are counted down to −12 eV, or −17 for Rb 4p. A shell may have gaps between its marks, so its centre is a mean and needn't be a level. Weight in a distant band can pull a mark far out, and the centre too.", "The shares of the highest filled and the lowest empty state are means over any states that are degenerate with them. Those within 0.3 eV can differ, since a flatter band nearby can outweigh that state.", "These states are calculated without spin–orbit coupling, which would split Br 4p and Rb 4p.", "The remaining notes are on the crystal's structure and ground state.", "The gap in r²SCAN+rVV10 is typically 20 to 30% too narrow, by our tests."], "caution": "Some of these results are doubtful; see the notes after them.", "structure": {"cell": {"a": 5.598, "c": 4.406}, "sites": [["Rb", "2e", 0, 0.5, 0.5], ["Na", "1a", 0, 0, 0], ["O", "1b", 0, 0, 0.5], ["Br", "1c", 0.5, 0.5, 0]], "relaxed_in": "r²SCAN+rVV10", "starting_structure": "a calculated one from the Alexandria database"}, "values": {"filled_shells": {"Rb 4p": {"electrons_per_atom": 6.0, "centre_eV": -11.15, "lower_mark_eV": -11.4, "upper_mark_eV": -10.7}, "O 2p": {"electrons_per_atom": 5.4, "centre_eV": -0.58, "lower_mark_eV": -1.0, "upper_mark_eV": -0.1}, "Br 4p": {"electrons_per_atom": 5.7, "centre_eV": -3.62, "lower_mark_eV": -3.8, "upper_mark_eV": -3.3}}, "shares_within_0.3_eV_of_the_valence_band_top_percent": {"O 2p": 93, "the rest": 7}, "shares_within_0.3_eV_of_the_conduction_band_bottom_percent": {"O 2p": 3, "Br 4p": 1, "the rest": 96}, "shares_of_the_highest_filled_state_percent": {"O 2p": 95, "the rest": 5}, "shares_of_the_lowest_empty_state_percent": {"the rest": 100}}, "ground_state": {"method": "r²SCAN+rVV10", "program": "our DFT code", "energy_above_hull_meV_per_atom": 61, "magnetic_order": "none"}, "notes_on_the_results": {"notes": ["The highest energy at which Rb 4p holds most of the states is −10.60 eV, and the next band begins 6.45 eV above that.", "The rest of the states lies in shells that aren't named, such as most elements' outer s, or in no orbital, as between the atoms. At the conduction-band bottom it is so large that the named shells are a poor description. Most metals' empty p shells aren't projected on, so their neighbours' counts and shares take in part of that weight."]}, "run_times": {"this_property": ["Our DFT code, r²SCAN+rVV10 single point with density of states (5 atoms, 150 k-points, 1,300-point k-mesh for the density of states): 28 s on 4 vCPUs (Intel Xeon)."]}}